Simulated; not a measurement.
{"formula": "Zn2SnSiAs4", "space_group": "I-4", "property": "point defect", "of": {"defect": "As vacancy"}, "method": {"name": "DD-RSH-CAM supercell at one k-point, with the atoms held where r²SCAN left them after a search in PBEsol, and corrected for its size", "program": "VASP 6.6.1, with our DFT code for the band gap and the permittivities, and pydefect 0.10.1 for the correction", "known_error": "Seven anion vacancies' levels were 0.2 eV from measured ones on average."}, "notes": ["Charges from +3 to −1 were calculated, in a supercell of 48 atoms whose images lie 10.7 Å apart. There, at one mean-value k-point, away from Γ, VASP relaxed twelve defect structures with PBEsol, and then, with r²SCAN, the best at each charge that the defect held. A relaxation stops, often at its first step in the second functional, once it is predicted to gain under 4 meV more in the first or 8 meV in the second, and that gain is counted. One that runs out of steps may have up to 50 meV left. The size correction (after Kumagai and Oba) uses a static permittivity of 14.0 to 14.2 by axis."], "caution": "Some of these results are doubtful; see the notes after them.", "values": {"host_band_gap_eV": 1.49, "stable_charges": [1, 0, -1], "transition_levels": [{"charges": "+1/0", "above_valence_band_eV": 0.56, "below_conduction_band_eV": 0.94}, {"charges": "0/-1", "above_valence_band_eV": 0.9, "below_conduction_band_eV": 0.59}]}, "structure": {"cell": {"a": 5.733, "c": 11.356}, "sites": [["Zn", "2a", 0, 0, 0], ["Zn", "2c", 0, 0.5, 0.25], ["Sn", "2b", 0, 0, 0.5], ["Si", "2d", 0, 0.5, 0.75], ["As", "8g", 0.2297, 0.2454, 0.8672]], "relaxed_in": "r²SCAN", "starting_structure": "a calculated one from the Open Quantum Materials Database"}, "ground_state": {"method": "r²SCAN", "program": "our DFT code", "energy_above_hull_meV_per_atom": 7, "magnetic_order": "none"}, "notes_on_the_results": {"notes": ["VASP then ran DD-RSH-CAM on three of the defect's structures and on the perfect cell, with the atoms held. Those are the states that were stable in r²SCAN or might become so, and the hybrid hasn't tested any other charge. The valence-band top is the perfect cell's highest level, moved by r²SCAN's step from its k-point to the true top, and the gap of 1.5 eV is DD-RSH-CAM's by our DFT code. These values leave out spin–orbit coupling, which narrows the ground state's gap by 0.10 eV. DD-RSH-CAM's share of exact exchange falls from 100% at short range to 8% at long range, which is the inverse of the crystal's electronic permittivity, and is half way between at 0.4 Å.", "As the Fermi level rises through the gap, the defect's charge goes from +1 to 0, then −1. (+1/0) lies 0.56 eV above the valence-band top and 0.94 eV below the conduction-band bottom. (0/−1) lies 0.90 eV above the valence-band top and 0.59 eV below the conduction-band bottom.", "Counting from the valence-band top, the study from r²SCAN's energies, in HSE06's gap of 1.4 eV, has (+1/0) at 0.50 eV; (0/−1) at 0.88 eV. That puts (+1/0) 0.86 eV and (0/−1) 0.49 eV below HSE06's conduction-band bottom. Not all of that study's levels are settled.", "At a charge of +1, its nearest Si (at first 2.37 Å away) moves about 0.1 Å outwards, its 2 nearest Zn (at first 2.45 to 2.48 Å away) move about 0.35 Å outwards, and its nearest Sn (at first 2.61 Å away) moves about 0.55 Å inwards. At a charge of 0, with one unpaired electron and 41% of the atoms' spin on one Si and one Sn, its nearest Si (at first 2.37 Å away) moves about 0.1 Å inwards, its 2 nearest Zn (at first 2.45 to 2.48 Å away) move about 0.35 Å outwards, and its nearest Sn (at first 2.61 Å away) moves about 0.55 Å inwards. At a charge of −1, its nearest Si (at first 2.37 Å away) moves about 0.25 Å inwards, its 2 nearest Zn (at first 2.45 to 2.48 Å away) move by 0.1 to 0.4 Å outwards, and its nearest Sn (at first 2.61 Å away) moves about 0.6 Å inwards.", "The remaining notes are on the crystal's structure and ground state.", "At its size, the gap in r²SCAN is typically 20 to 40% too narrow, by our tests, and can be under half the real one."]}, "run_times": {"this_property": ["Our DFT code, r²SCAN DFPT permittivity and Born charges with their ground state (8 atoms, 128 k-points, further k-points of its own for the field's response): 65 s on 16 vCPUs (AMD EPYC).", "Our DFT code, RPA@r²SCAN dielectric matrix at one q-point with its ground state (8 atoms, 4 k-points, 778 empty bands, 150 eV screening cutoff): 14 s on 16 vCPUs (AMD EPYC).", "Our DFT code, DD-RSH-CAM single point (8 atoms, 75 k-points): 53 s on 16 vCPUs (AMD EPYC).", "Our DFT code, DD-RSH-CAM's screened stand-in single point with band energies (8 atoms, 75 k-points, bands at 3 k-points): 75 s on 16 vCPUs (AMD EPYC).", "Our DFT code, r²SCAN single point (8 atoms, 4×4×4 k-mesh): 9 s on 4 vCPUs (AMD EPYC).", "Our DFT code, HSE06 single point with band energies (8 atoms, 75 k-points, bands at 3 k-points): 60 s on 16 vCPUs (AMD EPYC).", "Our DFT code, r²SCAN single point with band energies (8 atoms, 5×5×5 k-mesh, bands at 4 k-points): 12 s on 4 vCPUs (AMD EPYC).", "Our DFT code, r²SCAN DFPT Γ-point phonons, permittivity and Born charges with their ground state (8 atoms, 128 k-points, further k-points of its own for the field's response): 63 s on 16 vCPUs (AMD EPYC).", "pydefect, finite-size charge corrections, 13 runs: 2 to 3 s each on 4 vCPUs, summing to 31 s.", "Its runs, timed or not, include those on the perfect crystal, and the semilocal search for the defect's structures."]}}